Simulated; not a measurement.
{"film": "amorphous Ga–Zn oxide (Ga:Zn = 1:1)", "defect": "two H in an oxygen vacancy", "method": "Plane-wave PAW DFT in VASP 6.6.1, with the potentials In_d, Ga_d_GW, Zn, O and H, at 450 eV, in a periodic amorphous cell of about 72 metal atoms, made self-consistent at the one k-point (¼, ¼, ¼). Each run begins with a rough one in PBEsol, which in a charged cell gives a BRMIX warning, as it starts from neutral atoms. Every run is a single point at a structure that r²SCAN relaxed in our DFT code, in a cell that a learned potential had quenched. A defect's structure is a minimum from a search about one site. It needn't be the lowest there, nor its charge the stable one. The cell has one defect for about 100 O, and a uniform background cancels any charge. Its O are matched to the perfect film's by the least movement, which also names any vacant site, and a distance from the defect is from the nearest of that site and its H. r²SCAN and LAK are meta-GGAs, and HSE06 is a screened hybrid. A shift is a core electron's binding energy, as XPS sees it, less its element's mean in the perfect cell. An initial-state shift has no hole, and is that of the depth of r²SCAN's 1s level, for the metals too. A shift with the hole comes from the cost in total energy of taking an electron from one atom's O 1s, In 3d, Ga 2p or Zn 2p shell and out of the cell, while the valence electrons relax, without spin, and the atoms and the other core electrons are held. That cost less the 1s level's depth is set against its mean over eight O, or two atoms of that metal, drawn at random from the perfect cell, and the difference is added to the initial-state shift. A defect's cell is aligned with the perfect one on the levels of the half of the atoms that lie furthest from the defect. The atoms described are any hydroxyl's O, the nearest metal to any H on metal and, where electrons are trapped, the nearby metal or pair of metals whose spheres gain most s electrons in r²SCAN. Beside an H, those must also match the metals that hold the electrons in our DFT code. If that leaves no O or no metal, the most changed one is added, which is that within 4 Å whose 1s level the defect moves most, up or down. In, Ga and Zn count as bonded to O within 2.65, 2.35 and 2.5 Å, and to H within 2.45, 2.2 and 2.25, and H to O within 1.3.", "film's_making": "The film is modelled by 8 cubic, periodic and stoichiometric cells of 162 atoms, with no surface and no hydrogen of their own. A learned potential cooled each from a melt, at 10 K/ps from 1,900 to 700 K, at no pressure. r²SCAN relaxed the cells to zero pressure, though a cube keeps a shear stress of about 1 GPa, and aged them: it put a vacancy (neutral, and +2) or a proton at each O, or a hydride beside each metal atom, relaxed, undid that and relaxed again, and kept any form that was over 0.04 eV lower with no O–O or metal–metal bond. A wider search can still find lower ones. A sputtered or ALD film isn't made so, and its structure may differ.", "known_errors": "An initial-state shift can have the wrong sign beside a defect: in our first 450 or so defects, r²SCAN's hole added 0.4 to 1.0 eV at a hydroxyl, and took 0.3 to 1.0 eV from a metal with trapped electrons, 0.2 ± 0.1 from a hydride's metal and 0.1 ± 0.2 from an O beside a vacancy. Beside a charged defect that was alone, with no free carriers, the shifts would be roughly 0.2 eV higher for each positive charge and lower for each negative one, which can be 100% of them, and that isn't added. The few drawn atoms leave the zero of the shifts with a hole unsure by about 0.04 eV, or 8% of a shift of 0.5 eV. In five defects' cells, a cutoff of 600 eV or four k-points moved r²SCAN's shifts by at most 0.01 eV, or 2% of their mean size. Between gases, such shifts were within about 5% of those of PySCF with all electrons, though each metal had only two or three gases. No larger cell was tried, and no second code has repeated a film.", "lab_check": "Against hydroxyls' measured O 1s shifts in eight crystalline hydroxides and oxyhydroxides, r²SCAN's were 14% (0.16 eV) off on average, mostly too small, which passes our bar of 25%. LAK's and HSE06's were 12% off. In amorphous InGaZnO₄, ZnGa₂O₄ and ZnAl₂O₄, seven separations of O 1s from a metal's line, less the same in that metal's own oxide, were 92% (0.23 eV) off in r²SCAN, which misses that bar, though the sources themselves scatter by 0.1 to 0.3 eV. The shifts of metal–metal bonds in GaSe and InSe had the right sign and were 33% too small, but are too few for a test. No shift at a vacancy or a hydride was checked.", "series": "XPS shifts: pairs of H in oxygen vacancies in amorphous Ga–Zn oxide (Ga:Zn = 1:1)", "cell": {"name": "cell 1, site 138", "atoms_with_no_defect": "Ga36 Zn36 O90", "side_Å": 12.61, "film's_density_g/cm³": 5.17}, "charge": "0", "hydrogen_is": "two H on metals", "metals_about_the_vacant_site_in_the_perfect_film": "Ga2Zn2", "atoms_within_4_Å_of_the_defect_or_described_below,_by_their_numbers_in_this_cell,_xyz_in_Å": "the vacant site: 0.07 0.09 -0.51; H 161: 0.00 0.00 0.00; H 162: 1.20 -1.39 -1.91; Zn 63: -0.23 -1.73 -2.42; Ga 13: -1.47 0.53 0.54; Zn 65: 0.50 -1.00 1.44; O 136: -1.25 -0.38 2.17; O 98: 3.50 -0.33 -1.83; Ga 1: 3.69 -1.93 -2.79; O 75: 2.48 -2.48 -4.06; O 123: 1.97 2.05 -0.49; O 99: 2.15 -0.03 1.90; O 117: -2.82 0.16 -0.55; O 74: -1.24 -2.62 -1.01; O 100: -1.39 2.29 1.10; Zn 39: 2.97 0.32 0.12; O 80: 3.49 -3.35 -1.63; Ga 23: 1.06 2.57 -1.98; Zn 37: 2.86 -2.93 0.18; O 114: -1.07 -0.50 -3.83; O 87: -0.74 2.66 -2.10; O 135: 1.05 -2.83 1.07; O 73: -0.53 -3.46 -3.66; Zn 64: 3.13 0.89 -3.35; Ga 12: 1.03 -3.51 -4.57; Zn 43: -0.21 -3.95 -0.10; O 126: 1.22 1.63 -3.68; Zn 57: 2.39 -4.84 -2.40; Zn 70: -1.68 3.37 -0.54; Ga 14: -0.06 0.75 -4.75; O 97: 0.98 -5.26 -1.10", "atoms": [{"line": "O 1s of atom 117", "is": "the most changed O within 4 Å", "neighbours_(and_how_many_O_each_metal_has)": "Ga at 1.77 Å (3 O), Ga at 1.80 Å (4 O)", "from_the_defect_Å": 2.88, "in_the_perfect_film": "Ga at 1.81 Å (4 O), Ga at 1.84 Å (4 O), Zn at 2.16 Å (4 O)", "moved_from_there_Å": 0.37, "initial-state_shift_in_r²SCAN_eV": -1.04, "of_which_the_change_from_the_perfect_film_eV": -0.83, "shift_with_the_hole_eV": {"r²SCAN": -0.92, "LAK": -0.89, "HSE06": -0.95}}, {"line": "Ga 2p of atom 13", "is": "the nearest metal to an H on metal", "neighbours": "O at 1.77, 1.84 and 1.88 Å; H at 1.65 Å; nearest metal Zn at 2.66 Å", "from_the_defect_Å": 1.65, "in_the_perfect_film": "O at 1.81, 1.81, 1.84 and 1.96 Å; nearest metal Zn at 2.79 Å", "moved_from_there_Å": 0.13, "initial-state_shift_in_r²SCAN_eV": -0.39, "of_which_the_change_from_the_perfect_film_eV": -0.42, "shift_with_the_hole_eV": {"r²SCAN": -0.47, "LAK": -0.5, "HSE06": -0.49}}, {"line": "Zn 2p of atom 63", "is": "the nearest metal to an H on metal", "neighbours": "O at 1.95, 2.05 and 2.15 Å; H at 1.56 Å; nearest metal Ga at 3.05 Å", "from_the_defect_Å": 1.56, "in_the_perfect_film": "O at 1.92, 1.96, 2.00 and 2.16 Å; nearest metal Ga at 2.84 Å", "moved_from_there_Å": 1.31, "initial-state_shift_in_r²SCAN_eV": 0.17, "of_which_the_change_from_the_perfect_film_eV": -0.12, "shift_with_the_hole_eV": {"r²SCAN": -0.13, "LAK": -0.13, "HSE06": -0.19}}], "other_atoms_within_4_Å": {"columns": "the atom (and its neighbours), its distance from the defect in Å, its initial-state shift in r²SCAN, and the change in that from the perfect film, in eV", "rows": ["Zn 65 (3 O and 1 H, was 4 O) 1.83 0.53 0.15", "O 136 (Ga2Zn) 2.53 -0.07 -0.45", "O 98 (Ga2Zn2) 2.53 0.30 0.19", "Ga 1 (4 O) 2.70 0.25 0.12", "O 75 (Ga2Zn) 2.73 -0.14 0.03", "O 123 (Ga2Zn) 2.73 0.26 0.31", "O 99 (Zn4) 2.87 0.14 0.02", "O 74 (GaZn2) 2.88 -0.41 -0.19", "O 100 (Ga2Zn) 2.89 -0.26 -0.31", "Zn 39 (5 O) 2.98 0.15 0.20", "O 80 (GaZn3) 3.03 0.52 0.05", "Ga 23 (4 O) 3.05 0.32 0.30", "Zn 37 (4 O) 3.09 0.10 -0.01", "O 114 (Ga2Zn) 3.10 0.28 -0.12", "O 87 (GaZn2) 3.14 -0.40 -0.03", "O 135 (GaZn3) 3.20 0.35 -0.01", "O 73 (Ga2Zn, was Ga2) 3.22 0.17 0.72", "Zn 64 (5 O) 3.31 0.13 0.47", "Ga 12 (4 O) 3.41 0.13 0.34", "Zn 43 (4 O) 3.44 -0.32 0.02", "O 126 (Ga3Zn, was Ga2Zn) 3.50 0.54 0.46", "Zn 57 (4 O) 3.68 0.45 0.12", "Zn 70 (4 O) 3.72 -0.86 -0.12", "Ga 14 (4 O) 3.77 0.58 0.01", "O 97 (GaZn3) 3.97 0.25 0.17"]}, "initial-state_shifts_in_r²SCAN_of_the_cell's_89_O": {"mean_change_from_the_perfect_film_of_the_15_within_4_Å_eV": 0.0, "greatest_eV": {"here": 0.79, "at_the_same_sites_in_the_perfect_film": 0.8}, "number_over_+0.8_eV": {"here": 0, "at_the_same_sites_in_the_perfect_film": 1}}, "mean_seconds_for_one_hole_on_16_vCPUs,_with_the_last_two_starting_from_r²SCAN's_orbitals": {"the start in PBEsol": 266, "r²SCAN": 350, "LAK": 352, "HSE06": 2829}, "run_times": ["r²SCAN ground state, with core levels and field gradients, in VASP, 2 runs (162 to 163 atoms): 499 to 800 s each on 16 vCPUs (AMD EPYC, Intel Xeon).", "single points with a core hole in r²SCAN, then LAK, then HSE06, in VASP, 3 runs (163 atoms): 3,223 to 4,827 s each on 16 vCPUs (AMD EPYC, Intel Xeon).", "LAK ground state, with core levels and field gradients, in VASP (163 atoms): 479 s on 16 vCPUs (Intel Xeon).", "HSE06 ground state, with core levels and field gradients, in VASP (163 atoms): 3,682 s on 16 vCPUs (AMD EPYC)."]}